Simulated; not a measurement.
{"formula": "CaNiAs", "space_group": "P-6m2", "property": "orbital make-up of the electronic states", "method": {"name": "r²SCAN, with Löwdin's projections of the states", "program": "our DFT code", "known_error": "In our tests on 61 crystals, our DFT code and VASP agreed within 0.05 eV on a centre and 1 point on a share nine times in ten, but another choice of orbitals often changes a share by 10 to 60% of itself, and typically moves a centre by 0.1 eV, or by 0.3 for an early metal's d and 0.7 for a metal's p."}, "notes": ["Our DFT code projects the states on free atoms' orbitals, made orthogonal by Löwdin's method, and our own script averages over energy, so counts and shares are approximate.", "A shell's centre is the mean energy of the middle 80% of its filled states, over all its element's atoms, and its marks are the means around their 10% and 90% points. Its count includes its share of the bonds, so a formally empty shell has one too.", "Energies are from the Fermi level, and states are counted down to −12 eV, or −17 for As 4s and As 4p. A shell may have gaps between its marks, so its centre is a mean and needn't be a level. Weight in a distant band can pull a mark far out, and the centre too.", "Densities of states are of both spins, and are converged to about 5%, except beside narrow peaks and in dips. Those at the Fermi level are averaged over about 0.1 eV, so beside a steep edge they take in its tail.", "The rest of the states lies in shells that aren't named, such as most elements' outer s, or in no orbital, as between the atoms. Most metals' empty p shells aren't projected on, so their neighbours' counts and shares take in part of that weight.", "The empty d shell of Ca is projected on for the shares, and not for the counts.", "The d shell of Ca is wide enough to take in part of the neighbours' states, so its weight at the Fermi level can be too high."], "values": {"filled_shells": {"Ni 3d": {"electrons_per_atom": 9.0, "centre_eV": -1.59, "lower_mark_eV": -3.3, "upper_mark_eV": -0.6}, "As 4s": {"electrons_per_atom": 1.7, "centre_eV": -11.21, "lower_mark_eV": -11.7, "upper_mark_eV": -8.5}, "As 4p": {"electrons_per_atom": 4.4, "centre_eV": -3.22, "lower_mark_eV": -4.9, "upper_mark_eV": -0.6}}, "states_at_the_fermi_level_per_eV_per_atom": 0.56, "mean_states_per_eV_per_atom_in_ranges_from_the_fermi_level": {"−1.5 to 0 eV": 1.22, "−0.3 to 0 eV": 0.7, "0 to 0.3 eV": 0.44, "0 to 1.5 eV": 0.34}, "shares_at_the_fermi_level_percent": {"Ni 3d": 50, "As 4p": 30, "Ca 3d": 13, "As 4s": 1, "the rest": 5}, "states_at_the_fermi_level_per_eV_per_atom_of_its_element": {"Ca 3d": 0.22, "Ni 3d": 0.84, "As 4s": 0.018, "As 4p": 0.5}}, "structure": {"cell": {"a": 3.98, "c": 4.223}, "sites": [["Ca", "1a", 0, 0, 0], ["Ni", "1d", "1/3", "2/3", 0.5], ["As", "1f", "2/3", "1/3", 0.5]], "relaxed_in": "r²SCAN", "starting_structure": "a calculated one from the Alexandria database"}, "ground_state": {"method": "r²SCAN", "program": "our DFT code", "energy_above_hull_meV_per_atom": 0, "magnetic_order": "none"}, "notes_on_the_results": {"notes": ["Within 1.5 eV of the Fermi level the density of states, per eV and atom and averaged over about 0.1 eV, is highest (4.32) at the lower end of that range. Within 1.5 eV of the Fermi level it is lowest (0.26) at the upper end of that range."]}, "run_times": {"this_property": ["Our DFT code, r²SCAN single point with density of states, 2 runs (3 atoms, 900 k-points, 5,776-point k-mesh for the density of states): 22 to 23 s each on 4 vCPUs (AMD EPYC).", "Of these, the runs added for the analysis of the shells (methods run: r²SCAN) used 88 vCPU-seconds.", "Of these, the runs added for the analysis of the Fermi level (methods run: r²SCAN) used 92 vCPU-seconds.", "A calculation may also rest on runs that weren't added for it."]}}